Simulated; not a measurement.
{"formula": "In4SnSe8", "space_group": "R3m", "property": "phonon spectrum", "method": {"name": "harmonic phonons by finite displacements in r²SCAN+rVV10", "program": "The DFT code for the forces and phonopy 4.13 for the interpolation, with our own scripts for the force constants and sums", "known_error": "In our tests of r²SCAN on insulators without moments, the highest optical frequency at Γ, without any longitudinal shift, was typically 1.3% from the measured one (91 crystals) and the entropy at 298 K 1.2% (62), with nine in ten within about 6 and 4%, but one soft polar mode was 30% too low."}, "notes": ["The force constants are from frozen waves at 4 distinct wavevectors, on a superlattice that is at least 15 Å across. The softest waves were calculated again with more k-points.", "The band gap in r²SCAN+rVV10 is too small for Born charges, so the LO–TO splitting is left out near Γ, and the top of each band of modes may be too low. So may the highest frequency, and any gap between the bands may be too wide or not be real.", "The sums over the modes are given whether or not the crystal survives to each temperature, and leave out anharmonicity and thermal expansion.", "An instability between the calculated wavevectors could be missed, as could a weak one to a uniform strain.", "The Debye temperature is that of a Debye spectrum with the same mean frequency, and can lie far from the usual one, which rests on the sound waves.", "The dispersion's lines are in the reciprocal axes of the conventional cell, and run from Γ up to the wave that doubles the primitive cell. A point with * is interpolated, which is least sure for the lowest branches, and can make a real mode imaginary. Without the LO–TO splitting, its longitudinal modes may be too low at ζ = 0, and any interpolated point is less sure.", "Wavevectors q are in the reciprocal axes of the conventional cell.", "The values leave out spin–orbit coupling."], "caution": "Some of these results are doubtful; see the notes after them.", "structure": {"cell": {"a": 7.906, "c": 19.347}, "sites": [["In", "3a", 0, 0, 0], ["In", "9b", 0.152, 0.848, 0.4665], ["Sn", "3a", 0, 0, 0.6205], ["Se", "3a", 0, 0, 0.3804], ["Se", "3a", 0, 0, 0.8664], ["Se", "9b", 0.1546, 0.8454, 0.716], ["Se", "9b", 0.1677, 0.8323, 0.2166]], "relaxed_in": "r²SCAN+rVV10", "starting_structure": "a calculated one, made by putting other elements into a structure from the Materials Project or the Crystallography Open Database and relaxing it with the learned potential PET-OMat"}, "values": {"has_imaginary_modes": false, "highest_frequency_cm-1": 237, "optical_frequencies_at_gamma_cm-1": [35, 35, 36, 69, 69, 69, 69, 69, 102, 104, 104, 104, 106, 106, 113, 113, 148, 150, 150, 150, 159, 159, 162, 163, 163, 167, 179, 179, 187, 187, 199, 206, 214, 219, 219, 220], "frequencies_at_zone_boundary_cm-1": {"q = (1/2, 0, 1/2)": [24, 24, 35, 39, 41, 65, 66, 73, 77, 78, 82, 105, 106, 110, 111, 116, 116, 135, 135, 137, 146, 147, 148, 154, 156, 159, 163, 164, 170, 174, 178, 186, 194, 199, 205, 206, 211, 226, 231], "q = (0, 0, 3/2)": [25, 25, 33, 38, 38, 65, 65, 74, 80, 80, 85, 106, 109, 109, 110, 110, 120, 131, 131, 137, 139, 150, 150, 158, 158, 164, 164, 167, 173, 177, 177, 185, 185, 196, 204, 204, 211, 226, 237], "q = (0, 1/2, 1)": [31, 34, 42, 50, 51, 52, 71, 78, 81, 82, 92, 94, 95, 109, 112, 118, 124, 130, 133, 144, 147, 148, 151, 154, 159, 162, 165, 166, 171, 174, 178, 184, 188, 193, 206, 206, 210, 212, 232]}, "dispersion_cm-1": {"(ζ, 0, 0)": {"ζ = 0": [0, 0, 0, 35, 35, 36, 69, 69, 69, 69, 69, 102, 103, 103, 104, 106, 106, 113, 113, 148, 150, 150, 150, 159, 159, 162, 163, 163, 167, 179, 179, 187, 187, 199, 206, 214, 219, 219, 220], "ζ = 3/4*": [17, 38, 40, 40, 46, 56, 65, 71, 78, 80, 84, 101, 105, 109, 114, 117, 120, 124, 131, 136, 145, 149, 150, 157, 160, 162, 163, 167, 170, 176, 177, 185, 190, 195, 205, 209, 212, 221, 231], "ζ = 3/2": [31, 34, 42, 50, 51, 52, 71, 78, 81, 82, 92, 94, 95, 109, 112, 118, 124, 130, 133, 144, 147, 148, 151, 154, 159, 162, 165, 166, 171, 174, 178, 184, 188, 193, 206, 206, 210, 212, 232]}, "(ζ, ζ, 0)": {"ζ = 0": [0, 0, 0, 35, 35, 36, 69, 69, 69, 69, 69, 102, 103, 103, 104, 106, 106, 113, 113, 148, 150, 150, 150, 159, 159, 162, 163, 163, 167, 179, 179, 187, 187, 199, 206, 214, 219, 219, 220], "ζ = 1/3*": [25, 40, 44, 46, 48, 55, 67, 70, 80, 83, 91, 98, 100, 112, 115, 122, 124, 128, 130, 133, 145, 147, 153, 155, 160, 161, 164, 167, 168, 173, 176, 186, 192, 196, 204, 207, 213, 220, 229], "ζ = 1/2": [31, 34, 42, 50, 51, 52, 71, 78, 81, 82, 92, 94, 95, 109, 112, 118, 124, 130, 133, 144, 147, 148, 151, 154, 159, 162, 165, 166, 171, 174, 178, 184, 188, 193, 206, 206, 210, 212, 232]}, "(0, 0, ζ)": {"ζ = 0": [0, 0, 0, 35, 35, 36, 69, 69, 69, 69, 69, 102, 103, 103, 104, 106, 106, 113, 113, 148, 150, 150, 150, 159, 159, 162, 163, 163, 167, 179, 179, 187, 187, 199, 206, 214, 219, 219, 220], "ζ = 3/4*": [15, 15, 34, 38, 38, 49, 65, 65, 76, 76, 77, 105, 106, 106, 108, 108, 111, 122, 122, 146, 147, 150, 150, 157, 157, 163, 164, 164, 170, 178, 178, 186, 186, 194, 210, 212, 212, 219, 230], "ζ = 3/2": [25, 25, 33, 38, 38, 65, 65, 74, 80, 80, 85, 106, 109, 109, 110, 110, 120, 131, 131, 137, 139, 150, 150, 158, 158, 164, 164, 167, 173, 177, 177, 185, 185, 196, 204, 204, 211, 226, 237]}}, "density_of_states": {"bin_width_cm-1": 20, "percent_of_modes": [1, 7, 8, 9, 6, 12, 8, 13, 16, 8, 9, 4]}, "mean_frequency_cm-1": 131, "mean_frequency_by_element_cm-1": {"In": 113, "Sn": 124, "Se": 140}, "debye_temperature_of_the_mean_frequency_K": 250, "widest_gap_cm-1": 0, "zero_point_energy_meV_per_atom": 24.3, "vibrational_free_energy_meV_per_atom": {"50 K": 23, "100 K": 17, "200 K": -8, "298 K": -45, "600 K": -201, "1000 K": -467}, "vibrational_entropy_J_per_K_mol_atoms": {"50 K": 6.5, "100 K": 16.4, "200 K": 31.0, "298 K": 40.3, "600 K": 57.4, "1000 K": 70.1}, "isochoric_heat_capacity_J_per_K_mol_atoms": {"50 K": 10.0, "100 K": 18.4, "200 K": 22.9, "298 K": 24.0, "600 K": 24.7, "1000 K": 24.9}, "isochoric_specific_heat_at_298_K_J_per_g_K": 0.258, "mean_on_site_force_constant_N_per_m": {"In": 111, "Sn": 139, "Se": 104}, "rms_displacement_along_one_axis_at_298_K_Å": {"In": 0.138, "Sn": 0.133, "Se": 0.126}, "rms_displacement_along_one_axis_at_0_K_Å": {"In": 0.044, "Sn": 0.042, "Se": 0.045}, "rms_displacement_by_axis_at_298_K_Å": {"In": {"c": 0.137, "perpendicular to c": 0.138}, "Sn": {"c": 0.107, "perpendicular to c": 0.144}, "Se": {"c": 0.121, "perpendicular to c": 0.128}}}, "ground_state": {"method": "r²SCAN+rVV10", "program": "dft", "energy_above_hull_meV_per_atom": 12, "magnetic_order": "none"}, "notes_on_the_results": {"notes": ["With so small a gap the electrons are smeared by 0.15 eV, as a metal's are, which can put some of them across it.", "The zone's boundary is listed only where a wave doubles the cell. The softest mode there has 47% of its kinetic energy on Se, 38% on In and 14% on Sn, and moves the atoms mostly along c.", "The spectrum has no gap wider than 6 cm⁻¹.", "The remaining notes are on the crystal's structure and ground state.", "In r²SCAN+rVV10, a gap as narrow as this crystal's is often half the real one, or less."]}, "run_times": {"this_property": ["r²SCAN+rVV10 single point (13 atoms, 128 k-points): 25 s on 4 vCPUs (AMD EPYC).", "r²SCAN+rVV10 single point, 110 runs: from 14 s (13 atoms, 128 k-points) to 5.4 min (26 atoms, 200 k-points) on 16 vCPUs, summing to 2.9 h.", "phonopy, phonon spectrum and thermal properties from given force constants (13 atoms): 2 s on 4 vCPUs (Intel Xeon).", "phonopy, phonon density of states from given force constants (13 atoms): 1 s on 4 vCPUs (Intel Xeon).", "phonopy, phonon dispersion from given force constants (13 atoms): 1 s on 4 vCPUs (Intel Xeon).", "Together these used 46 vCPU-hours."]}}